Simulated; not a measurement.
{"formula": "ScPd9In2", "space_group": "P4/mmm", "property": "orbital make-up of the electronic states", "method": {"name": "r²SCAN, with Löwdin's projections of the states", "program": "our DFT code", "known_error": "In our tests on 61 crystals, our DFT code and VASP agreed within 0.05 eV on a centre and 1 point on a share nine times in ten, but another choice of orbitals often changes a share by 10 to 60% of itself, and typically moves a centre by 0.1 eV, or by 0.3 for an early metal's d and 0.7 for a metal's p."}, "notes": ["Our DFT code projects the states on free atoms' orbitals, made orthogonal by Löwdin's method, and our own script averages over energy, so counts and shares are approximate.", "A shell's centre is the mean energy of the middle 80% of its filled states, over all its element's atoms, and its marks are the means around their 10% and 90% points. Its count includes its share of the bonds, so a formally empty shell has one too.", "Energies are from the Fermi level, and states are counted down to −12 eV, or −17 for Sc 3d, In 5s and In 5p. A shell may have gaps between its marks, so its centre is a mean and needn't be a level. Weight in a distant band can pull a mark far out, and the centre too.", "Densities of states are of both spins, and are converged to about 5%, except beside narrow peaks and in dips. Those at the Fermi level are averaged over about 0.1 eV, so beside a steep edge they take in its tail.", "The rest of the states lies in shells that aren't named, such as most elements' outer s, or in no orbital, as between the atoms. Most metals' empty p shells aren't projected on, so their neighbours' counts and shares take in part of that weight.", "The d shell of Sc is wide enough to take in part of the neighbours' states, so its weight in the filled states and at the Fermi level can be too high.", "These states are calculated without spin–orbit coupling, which would split In 5p."], "values": {"filled_shells": {"Sc 3d": {"electrons_per_atom": 1.7, "centre_eV": -2.45, "lower_mark_eV": -4.4, "upper_mark_eV": -0.4}, "Pd 4d": {"electrons_per_atom": 9.3, "centre_eV": -2.54, "lower_mark_eV": -4.3, "upper_mark_eV": -0.8}, "In 5s": {"electrons_per_atom": 1.1, "centre_eV": -5.76, "lower_mark_eV": -7.7, "upper_mark_eV": -0.5}, "In 5p": {"electrons_per_atom": 1.9, "centre_eV": -3.63, "lower_mark_eV": -5.6, "upper_mark_eV": -1.1}}, "states_at_the_fermi_level_per_eV_per_atom": 0.69, "mean_states_per_eV_per_atom_in_ranges_from_the_fermi_level": {"−1.5 to 0 eV": 1.28, "−0.3 to 0 eV": 1.02, "0 to 0.3 eV": 0.4, "0 to 1.5 eV": 0.23}, "shares_at_the_fermi_level_percent": {"Pd 4d": 74, "Sc 3d": 4, "In 5s": 4, "In 5p": 4, "the rest": 14}, "states_at_the_fermi_level_per_eV_per_atom_of_its_element": {"Sc 3d": 0.35, "Pd 4d": 0.68, "In 5s": 0.17, "In 5p": 0.17}}, "structure": {"cell": {"a": 3.983, "c": 12.022}, "sites": [["Sc", "1a", 0, 0, 0], ["Pd", "1c", 0.5, 0.5, 0], ["Pd", "2e", 0, 0.5, 0.5], ["Pd", "2h", 0.5, 0.5, 0.3308], ["Pd", "4i", 0, 0.5, 0.1645], ["In", "2g", 0, 0, 0.334]], "relaxed_in": "r²SCAN", "starting_structure": "a calculated one from the Alexandria database"}, "ground_state": {"method": "r²SCAN", "program": "our DFT code", "energy_above_hull_meV_per_atom": 13, "magnetic_order": "none"}, "notes_on_the_results": {"notes": ["Within 1.5 eV of the Fermi level the density of states, per eV and atom and averaged over about 0.1 eV, is highest (2.57) at the lower end of that range. Within 1.5 eV of the Fermi level it is lowest (0.13) at +0.75 eV."]}, "run_times": {"this_property": ["Our DFT code, r²SCAN single point with density of states (12 atoms, 243 k-points, 1,734-point k-mesh for the density of states): 22 s on 16 vCPUs (AMD EPYC)."]}}